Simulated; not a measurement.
{"formula": "ZrAu4In", "space_group": "Cmmm", "property": "plasma frequency and Fermi velocity", "method": {"name": "r²SCAN", "program": "The DFT code and BoltzTraP2 26.3.1", "known_error": "In our tests on 28 metals, its plasma frequencies missed the measured ones by 13% in the median and were mostly too high, most of all in the magnets Fe and FeSn, at 1.7 and 2.6 times the measured."}, "notes": ["BoltzTraP2 interpolated the bands from 806 irreducible k-points. The sums over the Fermi surface are at 300 K, without spin–orbit coupling. The plasma frequency is Drude's, unscreened. All electrons are taken to have one mean free path λ, which isn't calculated. Correlations that make electrons heavier are left out."], "structure": {"cell": {"a": 5.023, "b": 8.871, "c": 5.024}, "sites": [["Zr", "2a", 0, 0, 0], ["Au", "4i", 0, 0.3313, 0], ["Au", "4j", 0, 0.1652, 0.5], ["In", "2c", 0.5, 0, 0.5]], "relaxed_in": "r²SCAN", "starting_structure": "a calculated one from the Alexandria database"}, "values": {"plasma_frequency_eV": 4.04, "rms_fermi_velocity_1e5_m_per_s": 8.12, "resistivity_times_mean_free_path_1e-16_ohm_m2": 26.4, "lowest_plasma_frequency_eV": 3.43, "highest_plasma_frequency_eV": 4.42, "resistivity_times_mean_free_path_along_best_axis_1e-16_ohm_m2": 23.9, "resistivity_times_mean_free_path_along_worst_axis_1e-16_ohm_m2": 33.1}, "ground_state": {"method": "r²SCAN", "program": "dft", "energy_above_hull_meV_per_atom": 11, "magnetic_order": "none"}, "notes_on_the_results": {"notes": ["The plasma frequency is 4.42 eV along c, 4.19 along a and 3.43 along b, with a root mean square of 4.04. On their own k-mesh, these sums have 0.18 states per eV and atom at the Fermi level.", "The resistivity times λ is 23.9 × 10⁻¹⁶ Ω m² along a, 24.0 along c and 33.1 along b, with a harmonic mean of 26.4."]}, "run_times": {"this_property": ["r²SCAN single point with band energies (6 atoms, 448 k-points, bands at 120 k-points): 10 s on 4 vCPUs (AMD EPYC).", "r²SCAN single point with band energies, 4 runs (6 atoms, 448 k-points): from 6 s (bands at 315 k-points) to 12 s (bands at 320 k-points) on 16 vCPUs, summing to 37 s.", "BoltzTraP2, band interpolation and Boltzmann transport, 3 runs (6 atoms, 3 bands): from 8 s (120 irreducible k-points) to 9 s (806 irreducible k-points) on 4 vCPUs (Intel Xeon), summing to 26 s.", "Together these used 12 vCPU-minutes."]}}